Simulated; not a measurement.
{"formula": "Bi3GaS6", "space_group": "Cmc2_1", "property": "band gap under pressure", "method": {"name": "r²SCAN+rVV10, from cells of slightly less and more volume with the shape and atoms relaxed, at 0 K", "program": "dft", "known_error": "In our tests of r²SCAN on nine mostly stiff crystals without moments, the gap's dE/d ln V was on average 1.0 eV from the measured one and its dE/dP 7 meV per GPa, though a soft crystal's error per GPa can be many times that."}, "notes": ["The slopes leave out spin–orbit coupling, which can change them.", "The remaining notes are on the crystal's structure and ground state.", "Without spin–orbit coupling, the gap in r²SCAN+rVV10 of a compound of Pb, Bi or Po can be far wider than the real one, as it is in PbTe and Bi₂Te₃.", "With spin–orbit coupling a gap in r²SCAN+rVV10 is usually too narrow, so it needn't be nearer the real one than the gap without."], "caution": "Some of these results are doubtful; see the notes after them.", "structure": {"cell": {"a": 10.984, "b": 13.597, "c": 6.538}, "sites": [["Bi", "4a", 0, 0.1019, 0], ["Bi", "8b", 0.1861, 0.3959, 0.0706], ["Ga", "4a", 0, 0.3022, 0.6146], ["S", "4a", 0, 0.2798, 0.2744], ["S", "4a", 0, 0.4553, 0.7572], ["S", "8b", 0.1608, 0.028, 0.2877], ["S", "8b", 0.1639, 0.2353, 0.7826]], "relaxed_in": "r²SCAN+rVV10", "starting_structure": "a calculated one from the Alexandria database"}, "values": {"gap_slope_with_pressure_meV_per_GPa": null, "gap_slope_with_log_volume_eV": null, "least_direct_gap_slope_with_log_volume_eV": null, "hydrostatic_bulk_modulus_GPa": 60.0}, "ground_state": {"method": "r²SCAN+rVV10", "program": "dft", "energy_above_hull_meV_per_atom": 34, "band_gap_eV": 1.72, "band_gap_with_spin_orbit_eV": 1.21, "magnetic_order": "none"}, "notes_on_the_results": {"notes": ["With 2% less and more volume (steps of 0.02 in ln V), and the shape and atoms relaxed, the pressure changes by +1.29 and −1.11 GPa, which is a bulk modulus of 60.0 GPa. Each 1% of volume changes a by 0.34%, b by 0.46% and c by 0.20%.", "The r²SCAN+rVV10 gap changes by +10 meV when squeezed and by −25 meV when stretched. Those make no single slope. The squeezed side alone gives a dE/d ln V of −0.51 eV and the stretched side −1.26, and neither counts as a result.", "The least direct gap changes by +65 meV when squeezed and by −73 meV when stretched. Those make no single slope. The squeezed side alone gives a dE/d ln V of −3.25 eV and the stretched side −3.66, and neither counts as a result."]}, "run_times": {"this_property": ["r²SCAN+rVV10 relaxation in a fixed cell, 8 runs (20 atoms, 90 k-points): from 23 s to 73 s (both of those: 5 steps) on 16 vCPUs, summing to 5.2 min.", "r²SCAN+rVV10 single point with band energies, 3 runs (20 atoms, 24 k-points, bands at 27 k-points): 8 to 14 s each on 16 vCPUs, summing to 31 s.", "Together these used 92 vCPU-minutes."]}}